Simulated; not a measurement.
{"formula": "Ca8MgAu2", "space_group": "C2/m", "property": "optical response and colour of a metal", "method": {"name": "r²SCAN", "program": "dft", "known_error": "In our tests on 21 metals, its reflectance near 633 nm missed the measured one by 4 percentage points in the median, but by 19 to 28 in copper, TiN and AuAl₂, and in an earlier test by 38 in VN."}, "notes": ["The spectrum is that of independent particles, without local fields or spin–orbit coupling. The free electrons' damping isn't calculated, but taken as 0.1 eV. The transitions between bands are smeared by 0.1 eV, and their lifetimes, which would smooth peaks and dips, are left out.", "A reflectance is a flat surface's at normal incidence, and the colour is that of its mirror reflection in daylight. They and ε are means over polarisations. The film is free-standing and has that mean ε, and the sunlight is AM1.5G. The sphere is far smaller than the wavelength, and a value for a range is a mean over photon energy.", "The lowest plasmon is taken as the first energy at which ε₁ rises through zero with an ε₂ under 2, or under 5 if that zero is sharp. The strongest peak of energy loss can lie far higher."], "structure": {"cell": {"a": 9.431, "b": 13.773, "c": 5.881, "beta": 103.98}, "sites": [["Ca", "4g", 0, 0.2482, 0], ["Ca", "4i", 0.382, 0, 0.2006], ["Ca", "8j", 0.1951, 0.1317, 0.584], ["Mg", "2a", 0, 0, 0], ["Au", "4h", 0, 0.3161, 0.5]], "relaxed_in": "r²SCAN", "starting_structure": "a calculated one from the Alexandria database"}, "values": {"unscreened_plasma_energy_of_free_electrons_eV": 2.64, "least_unscreened_plasma_energy_over_polarisations_eV": 2.4, "polarisation_of_plasmon_and_onset": "in the direction in which the crystal conducts best", "lowest_plasmon_eV": 4.23, "interband_onset_eV": null, "width_of_clear_window_above_plasmon_eV": 0.0, "reflectance_percent": {"450 nm": 63, "550 nm": 70, "633 nm": 70, "650 nm": 71}, "permittivity_at_633_nm": {"ε1": -9.2, "ε2": 7.2}, "interband_ε2": {"0.5 eV": 96, "0.75 eV": 53, "1 eV": 32, "1.25 eV": 18, "1.5 eV": 12, "2 eV": 6.9, "3 eV": 2.4, "5 eV": 3.2}, "plasmonic_quality_−ε1/ε2_at_633_nm": 1.3, "colour_CIELAB": {"L*": 87, "a*": -1, "b*": 5, "C*": 5}, "sunlight_absorbed_by_an_opaque_piece_percent": 28, "daylight_through_a_10_nm_film_percent": 52, "width_of_hyperbolic_range_eV": 0.0, "absorption_of_a_small_sphere_in_water_um2_per_um3": {"400 to 700 nm": 59, "700 to 1350 nm": 5.4}, "mean_interband_ε2_from_800_to_2500_nm": 38}, "ground_state": {"method": "r²SCAN", "program": "dft", "energy_above_hull_meV_per_atom": 42, "magnetic_order": "none"}, "notes_on_the_results": {"notes": ["The free electrons' plasma energy is 2.64 eV (2.8 along b, 2.7 at 7° from a and 2.4 nearly perpendicular to the ab plane). The plasmon is given for light polarised in the direction in which the crystal conducts best. With the transitions between bands, the lowest plasmon lies at 4.23 eV, where that polarisation's ε₁ rises through zero and ε₂, with the free electrons' part, is 1.7.", "Up to 8 eV, the mean ε₂ of the transitions between bands has a local peak of 3.9 at 5.4 eV. For light polarised in the direction in which the crystal conducts best, the ε₂ of the transitions between bands is already over 1 at 0.3 eV, the lowest energy that is looked at, so no onset is given. It is over 1 at the plasmon, so no clear window, in which it would stay under 1, opens there.", "At 633 nm, depending on the polarisation, the reflectance runs from 68 to 72%, a contrast of 4 points.", "Between 0.5 and 5 eV, a small sphere of it in water absorbs with its most prominent peak at 3.08 eV, where its cross-section for each volume is 130 μm² per μm³ and ε is −3.1 + 2.0i for the polarisation that absorbs most. The sphere's plasmon needs ε₁ near −3.5 and a small ε₂.", "From 5.27 eV to 5.58 eV, ε₁ is negative for one polarisation and positive for another, and that is the widest of several such stretches. But to count as hyperbolic it has to be larger in size than ε₂ in both, and no such range is 0.05 eV wide. Within that stretch it comes nearest at 5.44 eV, where ε is −0.36 + 3.5i at 27° from c and 0.39 + 3.7i at 13° from a."]}, "run_times": {"this_property": ["r²SCAN single point with independent-particle optics (11 atoms, 200 k-points, 100-point k-mesh for the optics, 205 bands, k·p interpolation between the k-points): 71 s on 16 vCPUs (AMD EPYC)."]}}